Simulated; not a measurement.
{"formula": "CsCdBr3", "space_group": "Pm-3m", "property": "electric field gradients and quadrupole couplings", "method": {"name": "r²SCAN+rVV10", "program": "dft", "known_error": "In our tests on 74 crystals, 83 quadrupole couplings of various elements lay typically 10% from the measured ones, and within 25% four times in five, though small ones can be far off."}, "notes": ["The gradients are for atoms at rest. Vzz is the tensor's principal value of largest size. A coupling is the size of eQVzz/h, for the isotope's tabulated quadrupole moment Q (Stone, IAEA, INDC(NDS)-0833, 2021).", "The remaining notes are on the crystal's structure and ground state.", "A real form can lie above another if it is made at high pressure or temperature. DFT can also misrank two forms, as r²SCAN puts rutile above anatase, and hcp Co above bcc.", "The gap of a halide in r²SCAN+rVV10 is typically 25 to 35% too narrow, by our tests."], "caution": "The crystal's structure or ground state is in some doubt; see the notes after the results.", "structure": {"cell": {"a": 5.494}, "sites": [["Cs", "1a", 0, 0, 0], ["Cd", "1b", 0.5, 0.5, 0.5], ["Br", "3c", 0, 0.5, 0.5]], "relaxed_in": "r²SCAN+rVV10", "starting_structure": "a calculated one from the Materials Project"}, "values": {"sites": {"Cs": {"Vzz_1e21_V_per_m2": 0.0}, "Cd": {"Vzz_1e21_V_per_m2": 0.0}, "Br": {"Vzz_1e21_V_per_m2": 27.7, "asymmetry": 0.0, "Vzz_axis": "along ⟨100⟩ (towards a neighbouring Cd)", "isotope": "79Br", "quadrupole_coupling_size_MHz": 207, "highest_NQR_line_MHz": 103}}}, "ground_state": {"method": "r²SCAN+rVV10", "program": "dft", "energy_above_hull_meV_per_atom": 18, "magnetic_order": "none"}, "notes_on_the_results": {"notes": ["Among the atoms of Br, Vzz lies along 3 different directions.", "By Löwdin's projections, Br's p orbital along the axis of Vzz holds 1.77 electrons, and the two across it 1.90 each on average. These counts move charge from anions to cations, so they compare only between sites with like neighbours, and to about 0.03 electron. In our tests an imbalance of under 0.2 electron followed the gradient poorly.", "The remaining notes are on the crystal's structure and ground state.", "The crystal lies 18 meV per atom above another structure of this formula, one from the Materials Project in space group P6_3/mmc."]}, "run_times": {"this_property": ["r²SCAN+rVV10 single point with electric field gradients (5 atoms, 256 k-points): 8 s on 4 vCPUs (AMD EPYC).", "r²SCAN+rVV10 single point (5 atoms, 256 k-points): 7 s on 4 vCPUs (AMD EPYC).", "Together these used 60 vCPU-seconds."]}}